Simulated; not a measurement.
{"material": "amorphous Mg₂Nb₂O₇ on 4H-SiC", "family": "amorphous insulators on GaN and silicon carbide", "design": {"channel": "4H-SiC", "host": "Mg", "guest": "Nb", "share": 0.5, "nitrogen": 0}, "what": "band alignment of amorphous Mg₂Nb₂O₇ on 4H-SiC(0001)", "method": "The line-up is the mean of 10 stacks in r²SCAN, and the insulator's edges are the median of 6 vibrating cells in dielectric-dependent PBE0. All were quenched with the learned potential PET-MAD. The channel's edges are HSE06's, with spin–orbit coupling. The code is our DFT code, but for the channel's lattice and spin–orbit shift and the permittivity, which are VASP's. The interfaces are abrupt, with no interlayer. A stack has a gap if r²SCAN gives it over 0.3 eV at its one k-point. The others are averaged in, and the barriers are unsound if they are the majority. VASP is version 6.6.1, in our patched build r9 for the channel, and our patched build r10 for the permittivity. Stacks and cells of the glass are tested by their structures, with limits of our own, and those that fail are left out of the means. A stack fails if no chain of bonds leads through its insulator, if it holds a molecule of N₂, or if it partly crystallised. A cell of the glass fails for either of the last two reasons, and also counts as partly crystallised if neighbouring cations' bond-order vectors q₆ overlap by over 0.5 on average. One with a bond between two anions is also run in r²SCAN on 2×2×2 k-points, and fails unless it has a gap of at least 0.5 eV there. Any that fail several tests are counted under only one. The method's own check against measurements was made without these tests. In 6 of the 6 cells of the glass that count, the conduction edge passes over a different number of empty levels in the snapshot than at rest, so its shift with the vibrations is partly a change of level. PET-MAD gives forces in two ways, as the gradient of its energy and by a quicker direct prediction, which needn't agree with it. The glass alone was quenched with the gradient. The stacks, and the glasses in the method's own check against measurements, were quenched with the direct forces. On average, the middles of the stacks' films are 82% as dense as the glass. The optical permittivity is from r²SCAN in VASP.", "check_against_measurements": {"summary": "Barriers for holes were compared with 18 photoemission values from three groups, mostly of simple oxides on GaN. A change of insulator within one group's values was 0.63 eV off, against 1.03 eV for predicting no change, but among the metal oxides alone it was hardly better than predicting no change. Barriers for electrons failed the same check (1.6 eV off, no better than no change), and oxynitrides, the interface's own dipole and the other properties are unchecked.", "properties": {"barrier for holes": {"bar": "missed, with an error in a change of 0.63 eV, where 0.5 was allowed and predicting no change gives 1.03", "least_change_taken_as_resolved": "0.65 eV"}}, "failed": {"barrier for electrons": "an error in a change of 1.63 eV, against a bar of 0.50 and 1.60 for predicting no change"}}, "known_limit": "Against 12 measured cases on GaN and SiC, ten of this method's conduction edges were within about 0.8 eV, as often high as low. MgO's was about 3 eV too low, and that of an oxide of Al and Ti 1.5 eV too high. So a change in the barrier for electrons between insulators was no better than predicting none.", "caveats": ["By our own rule, a cell is partly crystallised if its cations' strongest Bragg peak is over half a perfect crystal's. Glassy ones have 0.15 to 0.4 of it, and some lie between.", "The hybrid's gaps of these glasses can miss those of real films by about 2 eV either way. Silica's is 9.9 eV against a measured 8.9 (Afanas'ev and Stesmans, 2000), and MgO's barriers on GaN are 2.3 eV for holes and 0.1 for electrons, against a measured 1.2 and 2.8 (Supardan and colleagues, 2019)."], "percent_of_stacks_with_a_gap": 100.0, "channel_gap_ev": 3.137, "values": {"electron_barrier_ev": 0.067, "hole_barrier_ev": 2.646, "insulator_gap_ev": 5.85, "density_g_cm3": 3.827, "optical_permittivity": 3.555}, "standard_errors_of_sampling": {"electron_barrier_ev": 0.101, "hole_barrier_ev": 0.099, "insulator_gap_ev": 0.061, "density_g_cm3": 0.046, "optical_permittivity": 0.046}, "tests_of_the_structures": {"stacks": {"calculated": 10, "passed": 10}, "cells_of_the_glass": {"calculated": 6, "passed": 6}}, "definitions": "The barrier for holes is the channel's valence edge less the insulator's, and that for electrons is the insulator's conduction edge less the channel's. By our own rule, the glass's valence edge passes over one filled level for every 20 anions, which in oxides usually puts it 0.2 to 0.7 eV under the highest, and with nitrogen can put it further. Its conduction edge passes over up to as many empty levels that are spread over fewer than ten atoms.", "run_times": ["r²SCAN and HSE06 on the channel's crystal in our DFT code (8 atoms): 8 s on 16 vCPUs (Intel Xeon).", "melt and quench of the insulator on the channel with PET-MAD, 10 runs (279 atoms): 679 to 2,061 s each on 16 vCPUs (AMD EPYC, Intel Xeon).", "r²SCAN relaxation of the stack in our DFT code, 10 runs (375 atoms): 231 to 369 s each on 16 vCPUs (AMD EPYC, Intel Xeon).", "melt, quench and vibrations of the glass with PET-MAD, on its energy's gradient, 6 runs (110 atoms): 4,148 to 4,518 s each on 4 vCPUs (AMD EPYC).", "r²SCAN relaxation of the glass in our DFT code, 6 runs (110 atoms): 170 to 470 s each on 16 vCPUs (AMD EPYC, Intel Xeon).", "levels of the glass in our DFT code, once with HSE06 and twice with dielectric-dependent PBE0, 6 runs (110 atoms): 297 to 519 s each on 16 vCPUs (AMD EPYC)."]}